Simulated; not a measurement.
{"material": "AlN with Mg on 8.33% of the cation sites and Hf on 8.33% of the cation sites, as a (0001) film at -3% biaxial strain", "series": ["AlN with 4 Mg on cation sites and 4 X on cation sites, in a cell of 48 formula units, as a film at -3% strain: the element X changes", "AlN with 4 Mg on cation sites and 4 Hf on cation sites, in a cell of 48 formula units, as a film: the strain changes", "AlN with 4 X on cation sites and 4 Hf on cation sites, in a cell of 48 formula units, as a film at -3% strain: the element X changes", "AlN with n Mg on cation sites and n Hf on cation sites, in a cell of 48 formula units, as a film at -3% strain: the number n changes"], "method": "Plane-wave PAW DFT in our DFT code, with static nuclei, in a neutral periodic cell of 48 formula units, Al40Mg4Hf4N48. Structures were searched with the learned potential PET-MAD, which also proposed the steps, and relaxed on r²SCAN+rVV10's forces at the k-point (¼, ¼, ¼). Values in r²SCAN, PBEsol and LDA are each relaxed again in that functional, on its own lattice, and HSE06's are single points on the r²SCAN+rVV10 structures. Energies, gaps and charges are taken on four k-points that include Γ, after a search for lower electronic states, which also tries spin in the main method, and in the others if the gap is narrow. A gap is between the last filled and the first empty level there, a defect's included. The smooth cutoff is centred at 570 eV, or 510 eV in HSE06. The film is a bulk cell with no surfaces, whose plane is held at this strain from the same composition's stress-free wurtzite phase (positive is tensile). Its height is free. The cations are in one fixed quasi-random arrangement. Coordinations are Hoppe's effective ones, with their weighted bond lengths. The layered structure is the wurtzite's own cell, relaxed with each column's mean buckling held at zero, so it needn't be a minimum. Two cells' levels are lined up by the mean electrostatic potential at their N atoms. There is no vibrational, surface or interface energy.", "known_errors": ["The checks against measurements give mean differences, for r²SCAN+rVV10 unless another method is named. Our marks were set beforehand. A value's is in brackets, and changes between compositions or stresses have to be within 50% of their size, with 80% going the right way.", "The lattice constant a, against AlScN and GaScN films: 0.8% off on 13 values (mark 1%); the changes are 31% off; 9 of 9 go the right way. This met our marks.", "The ratio c/a, against AlScN, AlBN, GaScN and ZnMgO films: 0.9% off on 20 values (mark 1.5%); the changes are 33% off; 12 of 12 go the right way. This met our marks.", "The HSE06 gap, against AlScN, AlBN, AlYN and ZnMgO films: 12% off on 13 values (mark 10%); the changes are 39% off; 7 of 8 go the right way. This missed our marks.", "The dopant's share past which rock salt is lower than wurtzite, against where it first appears in films: 33% off on 4 values (mark 25%). This missed our marks. It's 49% against 35 to 40% in AlScN, 37% against 58% in ZnMgO, and 19% against 30% in AlCrN.", "Other dopants weren't checked, nor the effects of vacancies or strain.", "VASP's r²SCAN+rVV10 differs by 1% on 7 energies (of 339 meV per formula unit on average).", "In undoped crystals, on 33 energies (of 350 meV per formula unit on average), the differences from the RPA are 3% for r²SCAN+rVV10, 5% for r²SCAN, 9% for PBEsol, 6% for LDA and 4% for HSE06.", "A doped cell's stress-free phases are searched twice, the second time harder. So a lower form may remain.", "Another quasi-random arrangement of the dopants changed 36 energies between phases by 5% on average, and 27 meV per formula unit at most."], "energy_over_the_wurtzite_phase_meV_per_formula_unit": {"layered hexagonal (held flat)": {"r²SCAN+rVV10": 562.2, "r²SCAN": 561.7, "PBEsol": 525.1, "LDA": 539.6, "HSE06": 556.9, "methods_agree_on_the_sign": "yes"}}, "lowest_of_these": {"r²SCAN+rVV10": "wurtzite", "r²SCAN": "wurtzite", "PBEsol": "wurtzite", "LDA": "wurtzite", "HSE06": "wurtzite"}, "changes": {"from": "AlN with Mg on 8.33% of the cation sites and Hf on 8.33% of the cation sites, as a (0001) film at 0% biaxial strain", "the layered hexagonal (held flat) phase's energy over the wurtzite phase's, in meV per formula unit": {"r²SCAN+rVV10": 239.3, "r²SCAN": 232.8, "PBEsol": 236.2, "LDA": 247.3, "HSE06": 235.0, "methods_agree_on_the_sign": "yes"}, "the wurtzite phase's gap, in eV": {"r²SCAN+rVV10": 0.0, "r²SCAN": 0.01, "PBEsol": 0.0, "LDA": 0.01, "HSE06": 0.0, "methods_agree_on_the_sign": "too close to tell"}, "the wurtzite phase's last filled and first empty levels, in eV": {"HSE06": [-0.21, -0.2]}}, "phases": {"wurtzite": {"search": "PET-MAD relaxed 17 starts, of which 17 kept this phase, and r²SCAN+rVV10 refined 1.", "r²SCAN+rVV10": {"a_A": 3.076, "c_A": 5.105, "c_over_a": 1.66, "mean_u": 0.3763, "least_and_most_buckling_of_a_column_A": [0.43, 0.7], "volume_per_cation_site_A3": 20.92, "by_element": {"Al": {"coordination": 4.0, "bond_A": 1.869, "bader_charge_e": 2.5}, "Mg": {"coordination": 4.0, "bond_A": 2.017, "bader_charge_e": 1.69}, "Hf": {"coordination": 4.0, "bond_A": 2.013, "bader_charge_e": 2.3}, "N": {"coordination": 3.9, "bond_A": 1.887, "bader_charge_e": -2.42}}, "mean_stress_in_the_plane_GPa": -13.8}, "r²SCAN": {"a_A": 3.08, "c_A": 5.112}, "PBEsol": {"a_A": 3.084, "c_A": 5.117}, "LDA": {"a_A": 3.06, "c_A": 5.076}, "gap_eV": {"r²SCAN+rVV10": 3.16, "r²SCAN": 3.19, "PBEsol": 2.71, "LDA": 2.71, "HSE06": 3.95}}, "layered hexagonal (held flat)": {"r²SCAN+rVV10": {"a_A": 3.076, "c_A": 4.683, "c_over_a": 1.523, "mean_u": 0.5, "least_and_most_buckling_of_a_column_A": [0.0, 0.0], "volume_per_cation_site_A3": 19.19, "by_element": {"Al": {"coordination": 3.2, "bond_A": 1.771, "bader_charge_e": 2.52}, "Mg": {"coordination": 3.5, "bond_A": 1.912, "bader_charge_e": 1.69}, "Hf": {"coordination": 3.8, "bond_A": 1.964, "bader_charge_e": 2.32}, "N": {"coordination": 3.2, "bond_A": 1.79, "bader_charge_e": -2.43}}, "mean_stress_in_the_plane_GPa": -50.8}, "r²SCAN": {"a_A": 3.08, "c_A": 4.719}, "PBEsol": {"a_A": 3.084, "c_A": 4.657}, "LDA": {"a_A": 3.06, "c_A": 4.599}, "gap_eV": {"r²SCAN+rVV10": 2.5, "r²SCAN": 2.58, "PBEsol": 1.99, "LDA": 1.91, "HSE06": 3.23}, "last_filled_and_first_empty_levels'_shifts_from_the_wurtzite_phase_eV": {"HSE06": [1.28, 0.56]}}}, "r²SCAN+rVV10_structure_of_the_wurtzite_phase": {"cell_A": [[9.228, 0.0, 0.0], [0.0, 10.655, 0.0], [0.0, 0.0, 10.211]], "fractional_positions": {"Al": "0.9990 0.9999 0.9968; 0.1659 0.2468 0.9974; 0.0018 0.1616 0.2498; 0.1647 0.4078 0.2488; 0.9993 0.9986 0.5003; 0.1637 0.2446 0.5009; 0.9998 0.1652 0.7492; 0.1646 0.4123 0.7524; 0.0043 0.5020 0.9940; 0.1601 0.7554 0.9954; 0.0012 0.6724 0.2538; 0.1631 0.9254 0.2505; 0.9971 0.5009 0.5095; 0.1611 0.7582 0.5040; 0.0007 0.6682 0.7493; 0.1650 0.9190 0.7494; 0.3330 0.0001 0.9952; 0.5016 0.2480 0.9986; 0.3320 0.1675 0.2483; 0.5012 0.4036 0.2475; 0.5028 0.2430 0.5003; 0.3343 0.1637 0.7490; 0.3321 0.4927 0.0008; 0.5003 0.7551 0.9899; 0.5006 0.9296 0.2534; 0.5024 0.7583 0.5105; 0.4988 0.9193 0.7498; 0.8321 0.2466 0.9917; 0.6666 0.1597 0.2520; 0.6688 0.9979 0.5004; 0.8335 0.2448 0.5067; 0.6648 0.1651 0.7482; 0.8343 0.4159 0.7534; 0.6640 0.4996 0.9906; 0.8374 0.7530 0.9916; 0.8369 0.9230 0.2520; 0.6714 0.4980 0.5141; 0.8369 0.7523 0.5086; 0.6686 0.6690 0.7498; 0.8350 0.9178 0.7498", "Mg": "0.3327 0.0027 0.5002; 0.5011 0.4101 0.7553; 0.3308 0.6699 0.7600; 0.6671 0.0005 0.9976", "Hf": "0.3279 0.6707 0.2314; 0.3334 0.4961 0.4985; 0.8376 0.4129 0.2496; 0.6683 0.6752 0.2535", "N": "0.9991 0.0023 0.1842; 0.1624 0.2472 0.1845; 0.9972 0.1652 0.4361; 0.1493 0.4112 0.4330; 0.9988 0.0023 0.6853; 0.1650 0.2481 0.6871; 0.0002 0.1663 0.9354; 0.1658 0.4136 0.9391; 0.0130 0.5084 0.1832; 0.1502 0.7626 0.1823; 0.9985 0.6637 0.4388; 0.1550 0.9146 0.4307; 0.0005 0.4994 0.6929; 0.1558 0.7564 0.6852; 0.0011 0.6654 0.9354; 0.1650 0.9186 0.9375; 0.3314 0.0021 0.1868; 0.5035 0.2423 0.1869; 0.3320 0.1821 0.4298; 0.5188 0.4114 0.4331; 0.3306 0.9991 0.6978; 0.4993 0.2373 0.6805; 0.3330 0.1682 0.9385; 0.4983 0.4158 0.9534; 0.3332 0.4834 0.1946; 0.5028 0.7682 0.1774; 0.3336 0.6790 0.4359; 0.5108 0.9127 0.4338; 0.3226 0.4951 0.6891; 0.5087 0.7542 0.6899; 0.3296 0.6638 0.9713; 0.4900 0.9139 0.9321; 0.6702 0.9985 0.1978; 0.8340 0.2385 0.1818; 0.6711 0.1652 0.4376; 0.8344 0.4146 0.4491; 0.6695 0.9992 0.6868; 0.8343 0.2505 0.6902; 0.6660 0.1773 0.9303; 0.8362 0.4178 0.9442; 0.6579 0.4985 0.1815; 0.8446 0.7566 0.1823; 0.6683 0.6645 0.4521; 0.8349 0.9136 0.4385; 0.6768 0.5041 0.6934; 0.8353 0.7507 0.6906; 0.6679 0.6677 0.9407; 0.8443 0.9127 0.9316"}}, "run_times": ["one phase's search with PET-MAD, and its r²SCAN+rVV10 relaxations in our DFT code, 2 runs (96 atoms): 154 to 206 s each on 8 vCPUs (AMD EPYC).", "one phase's r²SCAN+rVV10 relaxations in our DFT code as a clamped film, with starts and steps from PET-MAD (96 atoms): 203 s on 8 vCPUs (Intel Xeon).", "one route's r²SCAN+rVV10 relaxations and elastic bands in our DFT code, with starts and steps from PET-MAD (96 atoms): 543 s on 8 vCPUs (AMD EPYC 9755).", "r²SCAN+rVV10 single points in our DFT code, with a search for lower electronic states and Bader charges (96 atoms): 406 s on 8 vCPUs (AMD EPYC 9755).", "the phases, bands and saddle relaxed again in r²SCAN, in our DFT code, with steps from PET-MAD (96 atoms): 484 s on 8 vCPUs (AMD EPYC 9755).", "r²SCAN single points in our DFT code, with a search for lower electronic states (96 atoms): 238 s on 8 vCPUs (AMD EPYC 9755).", "the phases, bands and saddle relaxed again in PBEsol, in our DFT code, with steps from PET-MAD (96 atoms): 428 s on 8 vCPUs (AMD EPYC 9755).", "PBEsol single points in our DFT code, with a search for lower electronic states (96 atoms): 62 s on 8 vCPUs (AMD EPYC 9755).", "the phases, bands and saddle relaxed again in LDA, in our DFT code, with steps from PET-MAD (96 atoms): 350 s on 8 vCPUs (AMD EPYC 9755).", "LDA single points in our DFT code, with a search for lower electronic states (96 atoms): 42 s on 8 vCPUs (AMD EPYC 9755).", "HSE06 single points in our DFT code, with a search for lower electronic states (96 atoms): 26 s on one H100."]}